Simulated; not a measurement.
{"formula": "Y2Rh3CuSi4", "space_group": "P-4m2", "property": "Bader charges", "method": {"name": "r²SCAN, with Bader's analysis of the density", "program": "our DFT code", "known_error": "In our tests on over 100 crystals, our DFT code's and VASP's mean charges of an element differed by 0.01 e in the median, and by about 0.3 e at most, in perchlorates, where our DFT code's match a calculation with all the electrons."}, "notes": ["Sites are numbered by element in the order of the structure's list, and are given only where an element's atoms differ by 0.05 e or more.", "A Bader charge is not an oxidation state: in a salt it's usually smaller, and in an alloy it also counts how the atoms share the space.", "Our own script averages the atoms' charges, and gives any maximum of the density on a bond between two like atoms of a non-metal or metalloid to those atoms.", "Electrons between the atoms, as in an electride, count as an atom's unless the density has a maximum there."], "values": {"mean_charges_e": {"Y": 1.78, "Rh": -1.55, "Cu": -0.23, "Si": 0.33}, "charges_of_unlike_sites_e": {"Rh1": -1.16, "Rh2": -1.75, "Si1": 0.61, "Si2": 0.58, "Si3": 0.07}, "mean_basin_volumes_Å3": {"Y": 14.7, "Rh": 21.2, "Cu": 14.0, "Si": 14.1}}, "structure": {"cell": {"a": 4.069, "c": 9.868}, "sites": [["Y", "2g", 0, 0.5, 0.2527], ["Rh", "1a", 0, 0, 0], ["Rh", "2g", 0, 0.5, 0.6274], ["Cu", "1b", 0.5, 0.5, 0], ["Si", "1c", 0.5, 0.5, 0.5], ["Si", "1d", 0, 0, 0.5], ["Si", "2g", 0, 0.5, 0.8675]], "relaxed_in": "r²SCAN", "starting_structure": "a calculated one from the Alexandria database"}, "ground_state": {"method": "r²SCAN", "program": "our DFT code", "energy_above_hull_meV_per_atom": 104, "magnetic_order": "none"}, "run_times": {"this_property": ["Our DFT code, r²SCAN single point with Bader charges (10 atoms, 576 k-points): 61 s on 4 vCPUs (Intel Xeon)."]}}